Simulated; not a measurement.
{"formula": "RhPdP", "space_group": "F-43m", "property": "Bader charges", "method": {"name": "r²SCAN, with Bader's analysis of the density", "program": "our DFT code", "known_error": "In our tests on over 100 crystals, our DFT code's and VASP's mean charges of an element differed by 0.01 e in the median, and by about 0.3 e at most, in perchlorates, where our DFT code's match a calculation with all the electrons."}, "notes": ["A Bader charge is not an oxidation state: in a salt it's usually smaller, and in an alloy it also counts how the atoms share the space.", "Our own script averages the atoms' charges, and gives any maximum of the density on a bond between two like atoms of a non-metal or metalloid to those atoms.", "Electrons between the atoms, as in an electride, count as an atom's unless the density has a maximum there."], "caution": "The crystal's structure or ground state is in some doubt; see the notes after the results.", "structure": {"cell": {"a": 5.586}, "sites": [["Rh", "4a", 0, 0, 0], ["Pd", "4b", 0.5, 0.5, 0.5], ["P", "4c", 0.25, 0.25, 0.25]], "relaxed_in": "r²SCAN", "starting_structure": "a calculated one from the Alexandria database"}, "values": {"mean_charges_e": {"Rh": 0.0, "Pd": -0.02, "P": 0.02}, "mean_basin_volumes_Å3": {"Rh": 15.7, "Pd": 15.4, "P": 12.5}}, "ground_state": {"method": "r²SCAN", "program": "our DFT code", "energy_above_hull_meV_per_atom": 74, "magnetic_order": "none"}, "notes_on_the_results": {"notes": ["The remaining notes are on the crystal's structure and ground state.", "The crystal lies 74 meV per atom above another structure of this formula, one built by analogy with a form of NbRhP, in space group Pnma."]}, "run_times": {"this_property": ["Our DFT code, r²SCAN single point with Bader charges (3 atoms, 17×17×17 k-mesh): 13 s on 4 vCPUs (Intel Xeon)."]}}